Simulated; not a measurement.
{"formula": "NaGaOS", "space_group": "Pmc2_1", "property": "band gap", "method": {"name": "HSE06, without phonons or spin–orbit coupling, but for the values that name the coupling", "program": "our DFT code", "known_error": "In our tests on crystals other than halides to which it gave 4 to 6 eV, HSE06 missed 14 measured band gaps by 0.4 eV on average, nearly always too narrow, and 28 edges of absorption by as much, either way."}, "notes": ["Coordinates of k are in the reciprocal axes of the conventional cell."], "values": {"band_gap_eV": 4.07, "gap_type": "indirect", "valence_top_at": "zone-boundary point k = (0, 0.5, 0)", "conduction_bottom_at": "Γ", "least_direct_gap_eV": 4.16, "least_direct_gap_at": "Γ", "band_gap_with_spin_orbit_eV": 4.07}, "structure": {"cell": {"a": 3.657, "b": 7.138, "c": 5.587}, "sites": [["Na", "2a", 0, 0.2047, 0], ["Ga", "2b", 0.5, 0.3802, 0.4172], ["O", "2b", 0.5, 0.3993, 0.0852], ["S", "2a", 0, 0.2003, 0.5093]], "relaxed_in": "r²SCAN", "starting_structure": "a calculated one from the Open Quantum Materials Database"}, "ground_state": {"method": "r²SCAN", "program": "our DFT code", "energy_above_hull_meV_per_atom": 0, "band_gap_eV": 3.35, "magnetic_order": "none"}, "repeats": [{"of": "relaxation and ground state", "report": ["VASP relaxed NaGaOS again in r²SCAN, from our DFT code's structure but with its own starting spins, with VASP's own PAW files and energies of the elements. Our DFT code's values are in brackets.", "It has space group Pmc2_1, with a = 3.656 Å (3.657 Å), b = 7.126 Å (7.138 Å), c = 5.586 Å (5.587 Å), and no atom shifted by more than 0.008 Å within the cell.", "Formation energy: −1.611 eV per atom (−1.612).", "Volume: 18.19 Å³ per atom (18.23).", "Gap in HSE06: 4.07 eV (4.07).", "Gap in r²SCAN: 3.34 eV (3.35).", "For the gap, VASP ran HSE06 on a coarse k-mesh. Its gap is corrected by the change in our DFT code's from that mesh to the ground state's, which is −0.01 eV."], "run_times": {"this_calculation": ["The learned potential PET-OMat, finite-difference Hessian to precondition DFT's relaxation (8 atoms): 10 s on 4 vCPUs (Intel Xeon).", "Our DFT code, HSE06 single point with band energies (8 atoms, 16 k-points, bands at 2 k-points): 9 s on 16 vCPUs (Intel Xeon)."]}}, {"of": "a study of the band edges with spin–orbit coupling", "report": ["VASP calculated the crystal again in r²SCAN with spin–orbit coupling, self-consistently and with no atom moved. VASP's levels were taken at the k-points of our DFT code's edges. The bands without the coupling are our DFT code's, and so is the finding of which levels have opposed spins.", "Band gap with the coupling: 3.34 eV, indirect, from a point near k = (0.5, 0, 0.38) to Γ. Here k is in the reciprocal axes of the conventional cell.", "Without the coupling, neither edge is a threefold level that lies clear of the other bands, so no split-off energy is given.", "Spins at the valence edge: the band's two branches lie within 1 meV of each other. The edge lies 0.141 Å⁻¹ from the zone-boundary point k = (0.5, 0, 0.5), where time reversal makes them meet, and 39 meV higher than the band there. That is more than the splitting, so the edge has been moved by something else, and no linear coefficient describes it.", "Spins at the conduction edge: the band's two branches lie within 1 meV of each other. Near Γ they have no splitting that is linear in k, or one with a coefficient under 0.05 eV Å. The fit gives about 0.011, which is too small for this tool to resolve."]}], "notes_on_the_results": {"notes": ["Spin–orbit coupling doesn't change the gap in r²SCAN on this structure, and so is taken not to change HSE06's."]}, "run_times": {"this_property": ["Our DFT code, HSE06 single point with band energies (8 atoms, 32 k-points, bands at 2 k-points): 12 s on 16 vCPUs (AMD EPYC).", "Our DFT code, r²SCAN+SOC single point with band energies (8 atoms, 60 k-points, with a search for the band edges over many further k-points): 33 s on 16 vCPUs (Intel Xeon).", "Together these used 12 vCPU-minutes.", "Of these, the runs added for a study of the band edges with spin–orbit coupling (methods run: r²SCAN+SOC) used 8.8 vCPU-minutes.", "A calculation may also rest on runs that weren't added for it."]}}